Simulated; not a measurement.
{"formula": "Ag4Bi3InS8", "space_group": "R-3m", "property": "Seebeck coefficient against doping and temperature", "of": {"carriers": "holes"}, "method": {"name": "Boltzmann equation at a constant relaxation time, on HSE06's bands with spin–orbit coupling, as our own script fitted them to its levels and r²SCAN's", "program": "The DFT code and BoltzTraP2 26.3.1", "known_error": "In our tests on five undoped semimetals at 300 K, it had the wrong sign in two, and missed the measured coefficients by 8 to 79 μV/K, while it gave another, Fe₂VAl, a false gap of about 1 eV. In later tests with the DFT code on ScAs and WSi₂, whose bands overlap by over 1 eV, it had the right signs, and missed their small coefficients by up to 7 μV/K. Our only test on a doped crystal whose bands overlap by over 0.1 eV in r²SCAN was Cu₃SbSe₄, which is really a semiconductor, and there it missed measured coefficients by up to 370 μV/K."}, "notes": ["BoltzTraP2 interpolated the bands from 603 k-points that symmetry leaves distinct, and misses further points near the edges by about 3 meV.", "Each mass is that of one parabolic band with as many holes and the same conductivity or Seebeck coefficient. Those are of the holes alone, and count the undoped crystal's own among them.", "The values without an axis are for grains of all orientations side by side.", "While one sign of carrier conducts, the coefficient depends on how the relaxation time changes with energy, and not on its length. The second set of values has scattering in proportion to the density of states, which in doped crystals missed measurements by more, nearly always falling short, and sometimes had the wrong sign.", "Doping only moves the Fermi level in the static crystal's bands, which is crude at 10²¹ per cm³. Phonon drag and polarons are left out, and whether the crystal can be so doped or so heated isn't calculated.", "The remaining notes are on the crystal's structure and ground state.", "r²SCAN puts Cu's and Ag's filled d levels too high, so such a compound's gap is typically 0.6 to 1.1 eV too narrow, and can close."], "caution": "Some of these results are doubtful; see the notes after them.", "values": {"net_doping_per_cm3": [1e+18, 1e+19, 1e+20, 1e+21], "seebeck_coefficient_microvolt_per_K": {"300 K": [91, 266, 134, 76], "600 K": [33, 117, 225, 114], "900 K": [28, 62, 227, 144]}, "seebeck_coefficient_with_scattering_by_density_of_states_microvolt_per_K": {"300 K": [-159, 17, 71, 45], "600 K": [-129, -133, 12, 69], "900 K": [-114, -118, -98, 82]}, "seebeck_coefficient_by_axis_microvolt_per_K": {"a": {"300 K": [95, 264, 130, 77], "600 K": [32, 115, 221, 115], "900 K": [27, 61, 225, 145]}, "c": {"300 K": [78, 270, 143, 71], "600 K": [34, 121, 234, 111], "900 K": [32, 67, 232, 140]}}, "conductivity_over_relaxation_time_1e18_per_ohm_m_s": {"300 K": [0.39, 0.89, 7.6, 52], "600 K": [2.0, 2.0, 6.6, 53], "900 K": [4.5, 4.4, 7.3, 53]}, "conductivity_over_relaxation_time_by_axis_1e18_per_ohm_m_s": {"a": {"300 K": [0.42, 0.98, 8.2, 54], "600 K": [2.1, 2.2, 7.0, 55], "900 K": [4.7, 4.7, 7.6, 55]}, "c": {"300 K": [0.32, 0.71, 6.3, 50], "600 K": [1.7, 1.8, 5.8, 50], "900 K": [3.9, 3.9, 6.5, 48]}}, "undoped_seebeck_coefficient_microvolt_per_K": {"300 K": 24, "600 K": 23, "900 K": 24}, "undoped_seebeck_coefficient_with_scattering_by_density_of_states_microvolt_per_K": {"300 K": -163, "600 K": -128, "900 K": -113}, "undoped_seebeck_coefficient_by_axis_microvolt_per_K": {"a": {"300 K": 29, "600 K": 22, "900 K": 23}, "c": {"300 K": 11, "600 K": 24, "900 K": 28}}, "undoped_conductivity_over_relaxation_time_1e18_per_ohm_m_s": {"300 K": 0.39, "600 K": 2.0, "900 K": 4.5}, "undoped_conductivity_over_relaxation_time_by_axis_1e18_per_ohm_m_s": {"a": {"300 K": 0.42, "600 K": 2.1, "900 K": 4.7}, "c": {"300 K": 0.33, "600 K": 1.7, "900 K": 3.9}}, "undoped_carriers_of_each_sign_per_cm3": {"300 K": 1.8e+18, "600 K": 1e+19, "900 K": 2.5e+19}, "fermi_level_below_the_valence_band_top_eV": {"300 K": [-0.05, -0.01, 0.07, 0.23], "600 K": [-0.1, -0.08, 0.02, 0.22], "900 K": [-0.16, -0.14, -0.04, 0.2]}, "conductivity_mass_in_electron_masses": {"300 K": [0.34, 0.35, 0.37, 0.54], "600 K": [0.42, 0.42, 0.44, 0.53], "900 K": [0.47, 0.47, 0.48, 0.53]}, "seebeck_mass_in_electron_masses": {"300 K": [1.1, 1.1, 1.1, 2.6], "600 K": [1.4, 1.4, 1.5, 2.1], "900 K": [1.6, 1.6, 1.7, 1.9]}, "highest_power_factor_over_relaxation_time_1e10_W_per_m_K2_s": {"300 K": 30, "600 K": 70, "900 K": 110}, "doping_at_that_power_factor_per_cm3": {"300 K": 1e+21, "600 K": 1e+21, "900 K": 1e+21}, "seebeck_coefficient_at_that_power_factor_microvolt_per_K": {"300 K": 76, "600 K": 114, "900 K": 144}, "with_a_coefficient_of_at_least_100_microvolt_per_K": {"highest_power_factor_over_relaxation_time_1e10_W_per_m_K2_s": {"300 K": 14}, "doping_at_that_power_factor_per_cm3": {"300 K": 9e+19}, "seebeck_coefficient_at_that_power_factor_microvolt_per_K": {"300 K": 139}}, "gap_of_these_bands_eV": 0.06}, "structure": {"cell": {"a": 7.938, "c": 19.074}, "sites": [["Ag", "3a", 0, 0, 0], ["Ag", "9e", 0.5, 0, 0], ["Bi", "9d", 0.5, 0, 0.5], ["In", "3b", 0, 0, 0.5], ["S", "6c", 0, 0, 0.2526], ["S", "18h", 0.1592, 0.8408, 0.5831]], "relaxed_in": "r²SCAN", "starting_structure": "a calculated one from the Alexandria database"}, "ground_state": {"method": "r²SCAN", "program": "dft", "energy_above_hull_meV_per_atom": 28, "magnetic_order": "none"}, "notes_on_the_results": {"notes": ["The bands are r²SCAN's, corrected by a fit to HSE06's own levels at 49 k-points. Near the edges the fit misses a point that is left out of it by about 2 meV, on average.", "The bands have a gap of 0.06 eV, against an overlap of 0.30 eV in r²SCAN with spin–orbit coupling. A narrow gap or an overlap can change much with the method, and these results with it.", "Within 0.3 eV of their top, the valence bands have maxima at the zone-boundary point k = (0, 0.5, 1) (one valley) and at the zone-boundary point k = (0, 0.5, 1) (2 valleys, 0.02 eV lower). Here k is in the reciprocal axes of the conventional cell. Valleys with a barrier of under 15 meV between them count as one.", "If the real crystal has a gap, even HSE06 may leave it too narrow or closed, since the structure was relaxed without one, which can move the bonds that set it.", "The undoped crystal's own electrons and holes change the coefficient by 10 μV/K or more up to 10¹⁹ per cm³ at 300 K, up to 10²⁰ at 600 K and up to 10²⁰ at 900 K, and the second set's often at heavier doping and lower temperature too. Those values hang on the gap, and on giving electrons and holes the same relaxation time.", "The undoped values hang on the gap, and the coefficient above all on the assumption that electrons and holes have the same relaxation time. At 300, 600 and 900 K the two sets disagree even in its sign, so the bands alone don't settle it.", "The highest power factor is sought among the dopings of 10¹⁷ to 10²¹ per cm³ that give the coefficient the carriers' own sign, and leave the Fermi level within 0.5 eV of the gap. At 300, 600 and 900 K it is still rising at one of those limits. At 300 K its coefficient is under 100 μV/K in size, so the carriers' own conduction of heat would leave a poor thermoelectric.", "The remaining notes are on the crystal's structure and ground state.", "The crystal's relaxation began in space group C2/m with 16 atoms in the primitive cell, and ended within 0.03 Å of the higher symmetry of space group R-3m."]}, "run_times": {"this_property": ["r²SCAN+SOC single point with band energies, 16 runs (16 atoms, 162 k-points): from 39 s (bands at 37 k-points) to 2.3 min (bands at 82 k-points) on 16 vCPUs, summing to 27 min.", "Gaussian-process model of a hybrid's correction to the bands, 4 runs: 3 to 6 s each on 4 vCPUs (AMD EPYC), summing to 16 s.", "HSE06+SOC single point with band energies, 6 runs (16 atoms, 16 k-points, light settings): from 3.4 min (bands at 6 k-points) to 4.6 min (bands at 9 k-points) on 32 vCPUs (Intel Xeon), summing to 23 min.", "BoltzTraP2, band interpolation and Boltzmann transport (16 atoms, 10 bands, 603 irreducible k-points): 22 s on 4 vCPUs (AMD EPYC).", "BoltzTraP2, band interpolation and search for valleys (16 atoms, 10 bands, 603 irreducible k-points): 16 s on 4 vCPUs (AMD EPYC).", "Together these used 20 vCPU-hours."]}}